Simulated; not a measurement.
{"series": "Ru(PhEt)(chd)* → Ru(cyclo[CH2CHCHCHCHCH])(PhEt)* + H* (PhEt is ethylbenzene, C8H10) (chd is 1,3-cyclohexadiene, C6H8) on Ru(10-15)", "what_changes": "the layer that covers the face", "about": "These values are gathered from the members' own records, and the series may have further members that aren't given here. A pair of members is compared in the methods that have both. The methods disagree on it if two put it in opposite orders, each by more than any stated margin, and it's otherwise too close to tell if one is within that margin. Signs are counted likewise. A percentage is null where the mean size is within the margin. Agreement between methods doesn't show that they're right.", "quantities": [{"quantity": "the top above the free molecule, in eV", "methods_and_checks": ["Plane-wave PAW DFT. rev-vdW-DF2 made the structures and vibrations, from starts that learned potentials proposed, and r²SCAN+rVV10, optB88-vdW and RPBE are single points on those structures. optB88-vdW is close kin to rev-vdW-DF2, so their agreement shows little. RPBE has no dispersion, so it binds large fragments too weakly, to the slab and to each other. A star marks what is adsorbed. Energies are electronic, with no zero-point energy unless they say so. PET-MAD ran with D3 dispersion. A covered cell keeps its whole layer, and no barrier to getting through that is counted. Against 15 barriers of small molecules on Ru, Rh, Ir and NiAl, derived from measurements (three are those of functionals that match molecular beams, one of them RPBE), the mean absolute error was 0.41 eV (46% of the mean size) in rev-vdW-DF2, 0.50 (55%) in r²SCAN+rVV10, 0.35 (39%) in optB88-vdW and 0.16 (18%) in RPBE. On average rev-vdW-DF2 put the 7 from the gas 0.56 eV (77%) too low, the 5 splittings on the surface 0.29 eV (31%) too low and the 3 recombinations 0.28 eV (22%) too high. In rev-vdW-DF2, 29 differences between them of over 0.2 eV (0.87 on average) were 58% off, and 86% had the right sign. So rev-vdW-DF2 missed our pass mark (0.2 eV and 25%, with differences under 50% off and 85% right in sign). RPBE met it. Trends between faces are barely tested. No measured case had a halogen, a precursor or a large ligand, or was on Mo or a silicide. That check is of clean faces. Among spectators only two values were checked, water's binding among O on Ru and CO's barrier to burning among O on Rh (with 0.44 of a layer, against the measured 0.5), and the mean absolute error was 0.18 eV (20% of the mean size) in rev-vdW-DF2, 0.33 (37%) in r²SCAN+rVV10, 0.18 (21%) in optB88-vdW and 0.27 (30%) in RPBE. These are too few for a pass."], "members": [{"member": "none", "rev-vdW-DF2": -5.25, "r²SCAN+rVV10": -5.9, "optB88-vdW": -5.06, "RPBE": -1.99}, {"member": "PhEt*, 2 in the cell, or 1.2 a nm² (PhEt is ethylbenzene, C8H10)", "note": "Its own record lists doubts.", "rev-vdW-DF2": -4.94, "r²SCAN+rVV10": -5.49, "optB88-vdW": -4.73, "RPBE": -0.96}, {"member": "CO*, 10 in the cell, or 5.9 a nm²", "note": "Its own record lists doubts.", "rev-vdW-DF2": -4.11, "r²SCAN+rVV10": -5.07, "optB88-vdW": -3.73, "RPBE": 1.21}, {"member": "NH*, 10 in the cell, or 5.9 a nm²", "note": "Its own record lists doubts. ", "rev-vdW-DF2": -2.28, "r²SCAN+rVV10": -2.8, "optB88-vdW": -2.12, "RPBE": 1.5}, {"member": "O*, 10 in the cell, or 5.9 a nm²", "note": "Its own record lists doubts. ", "rev-vdW-DF2": -3.15, "r²SCAN+rVV10": -3.52, "optB88-vdW": -3.18, "RPBE": 0.2}, {"member": "H*, 20 in the cell, or 11.8 a nm²", "note": "Its own record lists doubts.", "rev-vdW-DF2": -3.46, "r²SCAN+rVV10": -4.07, "optB88-vdW": -3.03, "RPBE": 0.23}], "agreement": {"margin": 0.05, "all methods but RPBE": {"on_each_member's_sign": {"agree": 6, "disagree": 0}, "on_each_pair's_order": {"agree": 14, "disagree": 1}}, "all methods": {"on_each_member's_sign": {"agree": 2, "disagree": 4}, "on_each_pair's_order": {"agree": 12, "disagree": 3}}, "r²SCAN+rVV10 against rev-vdW-DF2": {"on_each_member's_sign": {"agree": 6, "disagree": 0}, "on_each_pair's_order": {"agree": 15, "disagree": 0}, "mean_difference": -0.61, "mean_absolute_difference_as_percent_of_the_mean_size": 15.8, "mean_absolute_difference_in_changes_between_members_as_percent_of_their_mean_size": 16.3}, "optB88-vdW against rev-vdW-DF2": {"on_each_member's_sign": {"agree": 6, "disagree": 0}, "on_each_pair's_order": {"agree": 14, "disagree": 1}, "mean_difference": 0.223, "mean_absolute_difference_as_percent_of_the_mean_size": 6.0, "mean_absolute_difference_in_changes_between_members_as_percent_of_their_mean_size": 14.3}, "RPBE against rev-vdW-DF2": {"on_each_member's_sign": {"agree": 2, "disagree": 4}, "on_each_pair's_order": {"agree": 12, "disagree": 2, "too_close_to_tell": 1}, "mean_difference": 3.9, "mean_absolute_difference_as_percent_of_the_mean_size": 100.8, "mean_absolute_difference_in_changes_between_members_as_percent_of_their_mean_size": 58.8}}}]}